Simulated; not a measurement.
{"formula": "AgAlGe2O6", "space_group": "C2/c", "property": "Bader charges", "method": {"name": "r²SCAN, with Bader's analysis of the density", "program": "our DFT code", "known_error": "In our tests on over 100 crystals, our DFT code's and VASP's mean charges of an element differed by 0.01 e in the median, and by about 0.3 e at most, in perchlorates, where our DFT code's match a calculation with all the electrons."}, "notes": ["Sites are numbered by element in the order of the structure's list, and are given only where an element's atoms differ by 0.05 e or more.", "A Bader charge is not an oxidation state: in a salt it's usually smaller, and in an alloy it also counts how the atoms share the space.", "Our own script averages the atoms' charges, and gives any maximum of the density on a bond between two like atoms of a non-metal or metalloid to those atoms.", "The remaining notes are on the crystal's structure and ground state.", "r²SCAN puts Cu's and Ag's filled d levels too high, so such a compound's gap is typically 0.8 to 1.5 eV too narrow, and can close."], "values": {"mean_charges_e": {"Ag": 0.68, "Al": 2.58, "Ge": 2.55, "O": -1.4}, "charges_of_unlike_sites_e": {"O1": -1.46, "O2": -1.43, "O3": -1.3}, "mean_basin_volumes_Å3": {"Ag": 19.6, "Al": 3.6, "Ge": 7.8, "O": 16.5}}, "structure": {"cell": {"a": 9.997, "b": 10.932, "c": 5.432, "beta": 112.04}, "sites": [["Ag", "4e", 0, 0.0978, 0.25], ["Al", "4e", 0, 0.7855, 0.25], ["Ge", "8f", 0.1907, 0.417, 0.1875], ["O", "8f", 0.0928, 0.2894, 0.045], ["O", "8f", 0.1233, 0.1125, 0.6932], ["O", "8f", 0.1537, 0.4577, 0.4688]], "relaxed_in": "r²SCAN", "starting_structure": "a calculated one from the Alexandria database"}, "ground_state": {"method": "r²SCAN", "program": "our DFT code", "energy_above_hull_meV_per_atom": 75, "magnetic_order": "none"}, "run_times": {"this_property": ["Our DFT code, r²SCAN single point with Bader charges (20 atoms, 168 k-points): 12 s on 16 vCPUs (AMD EPYC)."]}}